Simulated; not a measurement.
{"formula": "BiSb2", "space_group": "Cm", "property": "Mössbauer parameters", "of": {"nucleus": "121Sb"}, "method": {"name": "r²SCAN+rVV10", "program": "dft", "known_error": "In our tests its isomer shifts missed 16 measured ones by 0.5 mm/s on average, and its quadrupole couplings missed 83 measured ones of various elements, three of them Sb's, by 10% in the median."}, "notes": ["The parameters are for atoms at rest. Velocities are for the γ ray of 37.13 keV. The coupling is eQVzz, for the ground level's tabulated quadrupole moment Q of −543 mb (Stone, IAEA, INDC(NDS)-0833, 2021). A site's number counts its element's sites in the structure's order.", "The isomer shift is against InSb, from the density at the nucleus by a straight line that is fitted to the measured shifts of 16 sites. In our tests that line put InSb itself at +0.47 mm/s, and not at zero. How well it ranks similar crystals hasn't been tested.", "Spin–orbit coupling is left out, which can move the gradients at and beside Bi and Sb. In our tests it moved some heavy elements' by next to nothing, and Bi's in Bi₂Se₃ by over half.", "Where the asymmetry is near 1, the signs and Vzz's axis say little."], "caution": "The crystal's structure or ground state is in some doubt; see the notes after the results.", "structure": {"cell": {"a": 8.156, "b": 4.403, "c": 10.844, "beta": 92.53}, "sites": [["Bi", "2a", 0, 0, 0], ["Bi", "2a", 0.3347, 0, 0.6608], ["Sb", "2a", 0.045, 0, 0.4813], ["Sb", "2a", 0.3762, 0, 0.1594], ["Sb", "2a", 0.6606, 0, 0.3296], ["Sb", "2a", 0.7119, 0, 0.82]], "relaxed_in": "r²SCAN+rVV10", "starting_structure": "a guess, made by putting other elements into another crystal's structure, and relaxing or resizing it with learned potentials"}, "values": {"sites": {"Sb1": {"isomer_shift_mm_per_s": -2.22, "quadrupole_coupling_mm_per_s": 3.28, "Vzz_1e21_V_per_m2": -7.49, "asymmetry": 0.6, "Vzz_axis": "at 65° to its shortest bond (to Sb)"}, "Sb2": {"isomer_shift_mm_per_s": -2.23, "quadrupole_coupling_mm_per_s": 2.25, "Vzz_1e21_V_per_m2": -5.12, "asymmetry": 0.91, "Vzz_axis": "at 69° to its shortest bond (to Sb)"}, "Sb3": {"isomer_shift_mm_per_s": -3.1, "quadrupole_coupling_mm_per_s": 2.55, "Vzz_1e21_V_per_m2": -5.82, "asymmetry": 0.33, "Vzz_axis": "at 55° to its shortest bond (to Sb)"}, "Sb4": {"isomer_shift_mm_per_s": -2.12, "quadrupole_coupling_mm_per_s": 2.66, "Vzz_1e21_V_per_m2": -6.07, "asymmetry": 0.19, "Vzz_axis": "at 57° to its shortest bond (to Bi)"}}, "mean_isomer_shift_mm_per_s": -2.42}, "ground_state": {"method": "r²SCAN+rVV10", "program": "dft", "energy_above_hull_meV_per_atom": 8, "magnetic_order": "none"}, "notes_on_the_results": {"notes": ["By Löwdin's projections, Sb1's valence shell holds 1.78 s and 3.27 p electrons, of which the p orbital along the axis of Vzz holds 1.16 electrons, and the two across it 1.06 each on average; Sb3's valence shell holds 1.80 s and 3.11 p electrons, of which the p orbital along the axis of Vzz holds 1.10 electrons, and the two across it 1.01 each on average; Sb4's valence shell holds 1.78 s and 3.32 p electrons, of which the p orbital along the axis of Vzz holds 1.16 electrons, and the two across it 1.08 each on average. These counts move charge from anions to cations, so they compare only between sites with like neighbours, and to about 0.03 electron. In our tests an imbalance of under 0.2 electron followed the gradient poorly. In a few test crystals an s electron was worth about −19 mm/s of shift, and a p electron +1.", "The remaining notes are on the crystal's structure and ground state.", "The ground state's bands, in r²SCAN+rVV10, touch or overlap only slightly, and that functional can close a real gap."]}, "run_times": {"this_property": ["r²SCAN+rVV10 single point with electric field gradients, 2 runs (6 atoms): 19 s (960 k-points) and 46 s (2,304 k-points) on 16 vCPUs (AMD EPYC).", "r²SCAN+rVV10 single point (6 atoms, 484 k-points): 19 s on 16 vCPUs (AMD EPYC).", "Together these used 22 vCPU-minutes."]}}